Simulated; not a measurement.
{"formula": "Mg2ZnP2", "space_group": "P3m1", "property": "point defect", "of": {"defect": "Co on Mg's site", "site": ["Mg", "1a", 0, 0, 0]}, "method": {"name": "HSE06 supercell at one k-point, with the atoms held where r²SCAN left them after a search in PBEsol, and corrected for its size", "program": "VASP 6.6.1, with our DFT code for the band gap and the permittivities, and pydefect 0.10.1 for the correction", "known_error": "Twelve levels of V to Ni in five semiconductors, none an oxide or halide, lay 0.2 eV too near the valence band on average and up to 0.75."}, "notes": ["Where Co has a partly filled d or f shell, its levels are less sure, since its structures and spins come from semilocal functionals, and a hybrid too can misplace such a shell.", "Only the nearest neighbours are listed, so longer bonds may be left out.", "The remaining notes are on the crystal's structure and ground state.", "The gap in r²SCAN is typically 20 to 30% too narrow, by our tests."], "values": {"host_band_gap_eV": 1.65, "stable_charges": [0, -1], "transition_levels": [{"charges": "0/-1", "above_valence_band_eV": 1.16, "below_conduction_band_eV": 0.49}]}, "structure": {"cell": {"a": 4.015, "c": 6.551}, "sites": [["Mg", "1a", 0, 0, 0], ["Mg", "1b", "1/3", "2/3", 0.3596], ["Zn", "1c", "2/3", "1/3", 0.7272], ["P", "1a", 0, 0, 0.6099], ["P", "1c", "2/3", "1/3", 0.1335]], "relaxed_in": "r²SCAN", "starting_structure": "a calculated one from the Materials Project"}, "ground_state": {"method": "r²SCAN", "program": "our DFT code", "energy_above_hull_meV_per_atom": 15, "magnetic_order": "none"}, "notes_on_the_results": {"notes": ["Charges from +3 to −3 were calculated, in a supercell of 50 atoms whose images lie 9.6 Å apart. There, at one mean-value k-point, away from Γ, VASP relaxed 39 defect structures with PBEsol, and then, with r²SCAN, the best at each charge that the defect held. A relaxation stops, often at its first step in the second functional, once it is predicted to gain under 4 meV more in the first or 8 meV in the second, and that gain is counted. One that runs out of steps may have up to 50 meV left. The size correction (after Kumagai and Oba) uses a static permittivity of 22 to 26 by axis. Of two sites it is on the one that is lowest at a charge of +1, by 1.14 eV in PBEsol. Its other charges were started only there, and on another site its levels may differ.", "VASP then ran HSE06 on six of the defect's structures and on the perfect cell, with the atoms held. Those are the states that were stable in r²SCAN or might become so, with any other spin that lay lowest in PBEsol but that neither of the two could hold, and the hybrid hasn't tested any other charge. The valence-band top is the perfect cell's highest level, moved by r²SCAN's step from its k-point to the true top, and the gap of 1.7 eV is HSE06's by our DFT code.", "As the Fermi level rises through the gap, the defect's charge goes from 0 to −1. (0/−1) lies 1.16 eV above the valence-band top and 0.49 eV below the conduction-band bottom. No positive state was found to be stable in the gap (though the crossing (+1/0) lies only 0.22 eV inside the valence band).", "Counting from the valence-band top, the study from r²SCAN's energies, in the same gap, has (+2/0) at 0.11 eV; (0/−1) at 1.12 eV.", "At a charge of 0, with three unpaired electrons and 92% of the atoms' spin on one Co, it has 4 P at 2.37 to 2.40 Å and 3 Zn at 2.77 to 2.82 Å, where Mg had 4 P at 2.48 to 2.56 Å and 3 Zn at 2.93 Å. At a charge of −1, with two unpaired electrons and 97% of the atoms' spin on one Co, it has 4 P at 2.31 to 2.51 Å and 3 Zn at 2.62 to 2.65 Å, where Mg had 4 P at 2.48 to 2.56 Å and 3 Zn at 2.93 Å, and lies 0.4 Å off the site.", "In HSE06 some of the charge is in a band at a charge of −2, so that state is left out."]}, "run_times": {"this_property": ["Our DFT code, r²SCAN single point (5 atoms, 144 k-points): 5 s on 4 vCPUs (AMD EPYC).", "Our DFT code, HSE06 single point with band energies (5 atoms, 196 k-points, bands at 3 k-points): 33 s on 16 vCPUs (AMD EPYC).", "Our DFT code, r²SCAN single point with band energies (5 atoms, 243 k-points, bands at 4 k-points): 6 s on 4 vCPUs (AMD EPYC).", "Our DFT code, r²SCAN DFPT Γ-point phonons, permittivity and Born charges with their ground state (5 atoms, 196 k-points, 600-point k-mesh for the density and further k-points of its own for the field's response): 52 s on 4 vCPUs (AMD EPYC 9R45).", "pydefect, finite-size charge corrections, 49 runs: 2 to 4 s each on 4 vCPUs, summing to 2.2 min.", "Its runs, timed or not, include those on the perfect crystal, and the semilocal search for the defect's structures."]}}